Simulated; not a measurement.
{"formula": "Mg2ZnBN3", "space_group": "P6_3/mmc", "property": "electronic permittivity and Born charges", "method": {"name": "HSE06 perturbation theory, with the ions held, on the structure from r²SCAN", "program": "dft", "known_error": "In our tests of HSE06 on 19 crystals without moments, the electronic permittivity was typically 2% from the measured one, and at worst 35% too low."}, "notes": ["The indices and the reflectance, at normal incidence, hold well below the gap and above the vibrations, and the polarisability is by Clausius and Mossotti's relation. A single permittivity is a mean over directions, and the single index and the reflectance follow from the mean electronic permittivity. The principal indices are listed lowest first, and the birefringence is their spread.", "Tensors have x along a and y in the plane of a and b, and a Born tensor is that of the atom at its site's listed position, with a row for each direction of the field. An element's sites are numbered in the structure's order.", "The structure's stability wasn't tested in HSE06.", "The remaining notes are on the crystal's structure and ground state.", "The gap in r²SCAN is typically 20 to 30% too narrow, by our tests."], "caution": "Some of these results are doubtful; see the notes after them.", "values": {"electronic_permittivity": 4.06, "refractive_index": 2.02, "principal_refractive_indices": [2.0, 2.0, 2.047], "birefringence": 0.047, "reflectance_below_the_gap": 0.113, "electronic_polarisability_Å3_per_formula_unit": 10.2, "electronic_permittivity_tensor": [[4.0, 0, 0], [0, 4.0, 0], [0, 0, 4.19]], "born_charges_e": [{"site": "Mg", "mean": 1.92, "tensor": [[1.81, 0, 0], [0, 1.81, 0], [0, 0, 2.14]]}, {"site": "Zn", "mean": 1.88, "tensor": [[2.17, 0, 0], [0, 2.17, 0], [0, 0, 1.3]]}, {"site": "B", "mean": 1.13, "tensor": [[0.21, 0, 0], [0, 0.21, 0], [0, 0, 2.97]]}, {"site": "N1", "mean": -2.55, "tensor": [[-2.81, 0, 0], [0, -2.81, 0], [0, 0, -2.04]]}, {"site": "N2", "mean": -2.15, "tensor": [[-1.6, 0, 0], [0, -1.6, 0], [0, 0, -3.26]]}]}, "structure": {"cell": {"a": 3.444, "c": 16.479}, "sites": [["Mg", "4f", "1/3", "2/3", 0.1228], ["Zn", "2b", 0, 0, 0.25], ["B", "2a", 0, 0, 0], ["N", "2c", "1/3", "2/3", 0.25], ["N", "4e", 0, 0, 0.0811]], "relaxed_in": "r²SCAN", "starting_structure": "a calculated one, made by putting other elements into a structure from the Materials Project or the Crystallography Open Database and relaxing it with the learned potential PET-OMat"}, "ground_state": {"method": "r²SCAN", "program": "dft", "energy_above_hull_meV_per_atom": 12, "magnetic_order": "none"}, "notes_on_the_results": {"notes": ["Where the gap without exact exchange is narrow or closed, as it is here, HSE06's electronic permittivity can be far off."]}, "run_times": {"this_property": ["HSE06 single point (14 atoms, 98 k-points): 8 s on 16 vCPUs (AMD EPYC).", "HSE06 DFPT permittivity and Born charges with their ground state (14 atoms, 98 k-points, further k-points of its own for the field's response): 1.8 min on 32 vCPUs (Intel Xeon).", "Together these used 59 vCPU-minutes."]}}